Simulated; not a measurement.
{"formula": "Pb2Ni(PO4)2", "space_group": "P2_1/c", "property": "band gap and magnetic moments under pressure", "method": {"name": "r²SCAN+U (U = 2.4 eV on Ni), from cells of slightly less and more volume with the shape and atoms relaxed, at 0 K", "program": "dft", "known_error": "In our tests of r²SCAN on nine mostly stiff crystals without moments, the gap's dE/d ln V was on average 1.0 eV from the measured one and its dE/dP 7 meV per GPa, though a soft crystal's error per GPa can be many times that, and those tests say nothing of a magnet's slopes."}, "notes": ["The slopes leave out spin–orbit coupling, which can change them.", "The remaining notes are on the crystal's structure and ground state.", "In our tests on oxides of divalent Mn or Ni, the gap in r²SCAN with a U was mostly too narrow, by up to 1.8 eV.", "With spin–orbit coupling a gap in r²SCAN+U is usually too narrow, so it needn't be nearer the real one than the gap without.", "r²SCAN+U can choose the wrong magnetic order, or give one to a crystal that really has none."], "caution": "The crystal's structure or ground state is in some doubt; see the notes after the results.", "values": {"gap_slope_with_pressure_meV_per_GPa": 16.0, "gap_slope_with_log_volume_eV": -1.11, "least_direct_gap_slope_with_log_volume_eV": -1.11, "log_moment_slope_with_log_volume": -0.01, "hydrostatic_bulk_modulus_GPa": 69.1}, "structure": {"cell": {"a": 5.295, "b": 15.493, "c": 8.464, "beta": 90.13}, "sites": [["Pb", "4e", 0.2357, 0.2366, 0.3183], ["Pb", "4e", 0.2503, 0.0074, 0.6764], ["Ni", "4e", 0.2846, 0.6353, 0.5202], ["P", "4e", 0.2409, 0.6653, 0.9051], ["P", "4e", 0.2564, 0.074, 0.0766], ["O", "4e", 0.0076, 0.1537, 0.5011], ["O", "4e", 0.0406, 0.1379, 0.1173], ["O", "4e", 0.1664, 0.6821, 0.7309], ["O", "4e", 0.1788, 0.5183, 0.6031], ["O", "4e", 0.3487, 0.0962, 0.9063], ["O", "4e", 0.4009, 0.7417, 0.9655], ["O", "4e", 0.3956, 0.5812, 0.925], ["O", "4e", 0.4897, 0.0968, 0.1831]], "relaxed_in": "r²SCAN+U (U = 2.4 eV on Ni)", "starting_structure": "a measured one from the Crystallography Open Database"}, "ground_state": {"method": "r²SCAN+U", "program": "dft", "energy_above_hull_meV_per_atom": 0, "band_gap_eV": 4.15, "band_gap_with_spin_orbit_eV": 3.83, "magnetic_order": "antiferromagnetic"}, "notes_on_the_results": {"notes": ["With 2% less and more volume (steps of 0.02 in ln V), and the shape and atoms relaxed, in the same magnetic order, the pressure changes by +1.49 and −1.27 GPa, which is a bulk modulus of 69.1 GPa. Each 1% of volume changes a by 0.40%, b by 0.25% and c by 0.35%, and the angles too.", "The r²SCAN+U gap changes by +22 meV when squeezed and by −22 meV when stretched, so dE/d ln V is −1.11 eV and dE/dP is 16.0 meV per GPa.", "The gap stays direct, so the least direct gap has nearly the same slope.", "The integral of the spin density's size, which is 0.16 μB per atom, changes by +0.03% when squeezed and by −0.03% when stretched, so d ln m/d ln V is −0.01.", "The remaining notes are on the crystal's structure and ground state.", "The ground state's band edges weren't searched for again with spin–orbit coupling, so its gap with that may be too wide."]}, "run_times": {"this_property": ["r²SCAN+U relaxation in a fixed cell, 7 runs (104 atoms, 36 k-points, spin-polarised): from 2.9 min (3 steps) to 16 min (6 steps) on 16 vCPUs, summing to 68 min.", "r²SCAN+U single point with band energies, 3 runs (104 atoms, 36 k-points, bands at 40 k-points, spin-polarised): 3.9 to 6.1 min each on 16 vCPUs (Intel Xeon), summing to 14 min.", "Together these used 22 vCPU-hours."]}}